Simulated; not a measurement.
{"formula": "CdZnTeSe", "space_group": "Cc", "property": "piezoelectric response", "method": {"name": "r²SCAN+rVV10, from the Berry phases and stresses of strained cells, the Born charges and the vibrations at Γ, at 0 K, with the response to a field in r²SCAN", "program": "dft", "known_error": "In our tests of r²SCAN on three crystals like wurtzite, d₃₃ was 2 to 20% from the measured one, and a soft crystal's coefficients, or those whose electrons' and atoms' parts largely cancel, can be much further off."}, "notes": ["The coefficients are the independent ones of one domain, in Voigt's notation, with x along a and y in the plane of a and b. e is for a held strain, and d for a free crystal. Both change sign in the inverted crystal.", "The values leave out spin–orbit coupling.", "The remaining notes are on the crystal's structure and ground state.", "The gap in r²SCAN+rVV10 is typically 20 to 30% too narrow, by our tests.", "With spin–orbit coupling a gap in r²SCAN+rVV10 is usually too narrow, so it needn't be nearer the real one than the gap without."], "caution": "Some of these results are doubtful; see the notes after them.", "structure": {"cell": {"a": 8.637, "b": 8.634, "c": 7.363, "beta": 125.16}, "sites": [["Cd", "4a", 0, 0.1352, 0], ["Zn", "4a", 0.023, 0.3875, 0.4997], ["Te", "4a", 0.1517, 0.1377, 0.7501], ["Se", "4a", 0.1255, 0.3885, 0.2497]], "relaxed_in": "r²SCAN+rVV10", "starting_structure": "a calculated one from the Open Quantum Materials Database"}, "values": {"largest_longitudinal_e_C_per_m2": 0.13, "largest_longitudinal_d_pC_per_N": 2.1, "largest_shear_d_pC_per_N": 3.6, "size_of_hydrostatic_d_pC_per_N": 0.4, "largest_longitudinal_g_mV_m_per_N": 23.2, "largest_thickness_coupling_k2_percent": 0.2, "largest_shear_thickness_coupling_k2_percent": 0.4, "largest_clamped_film_e31f_C_per_m2": 0.1, "largest_harvesting_figure_GPa": 0.11, "e_C_per_m2": {"e11": 0.02, "e12": 0.02, "e13": 0.02, "e15": -0.09, "e24": 0.1, "e26": 0.01, "e31": -0.07, "e32": 0.08, "e33": 0.0, "e35": 0.02}, "d_pC_per_N": {"d11": 0.1, "d12": 0.1, "d13": 0.2, "d15": -3.3, "d24": 3.5, "d26": 0.8, "d31": -1.4, "d32": 1.5, "d33": -0.1, "d35": 0.7}, "elastic_constants_GPa": {"C11": 85.1, "C12": 31.1, "C13": 45.6, "C22": 85.0, "C23": 45.6, "C33": 67.2, "C44": 27.8, "C55": 27.9, "C66": 12.3, "C15": 0.4, "C25": 0.9, "C35": 0.3, "C46": -0.1}}, "ground_state": {"method": "r²SCAN+rVV10", "program": "dft", "energy_above_hull_meV_per_atom": 35, "magnetic_order": "none"}, "notes_on_the_results": {"notes": ["The longitudinal e is largest in size along (x, y, z) = (−0.80, 0.00, 0.59), at −0.13 C/m². Of that, +0.75 comes from the electrons with the atoms held, and −0.88 from the atoms' shifts.", "A plate's most nearly longitudinal thickness vibration has a coupling k² of up to 0.2%, with the plate's normal along (x, y, z) = (−0.80, 0.00, 0.60). Along it, the static permittivity with the cell held is 10.3, and the stiffness against stretching is 90 GPa. A shear thickness vibration's k² is up to 0.4%, with the normal along b. Its motion is along (x, y, z) = (−0.01, 0.00, 1.00), with an e of 0.10 C/m² in size and a stiffness at zero field of 27.8 GPa. The static permittivity along that normal is 10.3.", "In a film that its substrate holds in the plane, the transverse coefficient e₃₁,f, which is the charge on its faces for a stretch in the plane, is up to 0.10 C/m² in size, with the film's normal along (x, y, z) = (0.00, 0.81, 0.58). With that normal, e₃₁,f is −0.10 C/m² for a stretch along (x, y, z) = (0.13, −0.58, 0.80), against −0.09 for one across that. Of the −0.10, +0.66 comes from the electrons with the atoms held, and −0.76 from the atoms' shifts. The harvesting figure e₃₁,f²/ε is up to 0.11 GPa, with the normal along (x, y, z) = (0.02, 0.81, 0.58), where the film's relative permittivity is 10.3.", "In size, the largest longitudinal d is 2.1 pC/N, along (x, y, z) = (−0.79, 0.00, 0.62). The largest voltage coefficient g of a plate with electrodes on its faces, which is d over the free crystal's permittivity, both along its normal, is 23.2 mV m/N, along (x, y, z) = (−0.79, 0.00, 0.62). The largest shear coefficient of any cut is 3.6 pC/N in size, with the field along b, and the shear in a plane that contains the field. The hydrostatic coefficient, which is the polarisation that an equal pressure on all sides gives, is 0.4 pC/N in size.", "The electrons' and the atoms' parts largely cancel, so e and the figures that follow from it are rough."]}, "run_times": {"this_property": ["r²SCAN+rVV10 finite-difference Γ-point phonons with their ground state (8 atoms, 5×5×5 k-mesh): 2.2 min on 16 vCPUs (AMD EPYC).", "r²SCAN DFPT permittivity and Born charges with their ground state (8 atoms, 5×5×5 k-mesh, 384-point k-mesh for the density and further k-points of its own for the field's response): 1.8 min on 16 vCPUs (AMD EPYC).", "r²SCAN+rVV10 single point with Berry-phase polarisation, 5 runs (8 atoms, 180 k-points): 33 to 36 s each on 4 vCPUs (AMD EPYC), summing to 2.9 min.", "r²SCAN+rVV10 single point with Berry-phase polarisation, 4 runs (8 atoms, 180 k-points): 13 to 17 s each on 16 vCPUs (AMD EPYC), summing to 61 s.", "Together these used 92 vCPU-minutes."]}}